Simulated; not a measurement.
{"series": "The I2 stacking fault on (0 0 0 1) in hcp Ru(1−x)Al(x)", "what_changes": "the composition", "about": "These values are gathered from the members' own records, and the series may have further members that aren't given here. A pair of members is compared in the methods that have both. The methods disagree on it if two put it in opposite orders, each by more than any stated margin, and it's otherwise too close to tell if one is within that margin. Signs are counted likewise. A percentage is null where the mean size is within the margin. Agreement between methods doesn't show that they're right.", "quantities": [{"quantity": "the fault's energy, in mJ/m²", "methods_and_checks": ["r²SCAN relaxed a member in the DFT code, with plane waves and PAW, and any other functional is a single point on that structure, scaled to its own volume but for HSE06 and TASK. The changes from the pure host missed their check against six measured alloys, of Cu, Ag, Ni and Ge. All fell, as measured, but five fell too far, and the median error was 91% (19 mJ/m²). In Cu that can take the energy below zero, where the measured ones stay positive. The one semiconductor was GeSi, whose measured change is within its own error. Real alloys needn't be random."], "members": [{"member": "x = 0", "r2SCAN": 663.0, "PBEsol": 651.0, "RPBE": 582.0}, {"member": "x = 0.083", "note": "Its 3 quasirandom cells span 19.0 mJ/m².", "r2SCAN": 450.0, "PBEsol": 439.0, "RPBE": 392.0}], "agreement": {"margin": 3.0, "all methods": {"on_each_member's_sign": {"agree": 2, "disagree": 0}, "on_each_pair's_order": {"agree": 1, "disagree": 0}}, "PBEsol against r2SCAN": {"on_each_member's_sign": {"agree": 2, "disagree": 0}, "on_each_pair's_order": {"agree": 1, "disagree": 0}, "mean_difference": -11.5, "mean_absolute_difference_as_percent_of_the_mean_size": 2.1, "mean_absolute_difference_in_changes_between_members_as_percent_of_their_mean_size": 0.5}, "RPBE against r2SCAN": {"on_each_member's_sign": {"agree": 2, "disagree": 0}, "on_each_pair's_order": {"agree": 1, "disagree": 0}, "mean_difference": -69.5, "mean_absolute_difference_as_percent_of_the_mean_size": 12.5, "mean_absolute_difference_in_changes_between_members_as_percent_of_their_mean_size": 10.8}}}]}